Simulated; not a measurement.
{"formula": "Sr2CoMoO6", "space_group": "P-1", "property": "surface energy and band edges", "of": {"face": "(1 0 -1)", "termination": "half a plane of Co, with SrO2 at 1.09 Å beneath it as cut"}, "method": {"name": "r²SCAN+U (U = 2.3 eV on Co and 2.7 eV on Mo) on a slab", "program": "dft", "known_error": "Magnets with a gap are untested, and on ten faces of other crystals ionisation energies were on average 0.8 eV too low in r²SCAN and 0.4 eV off in HSE06, and up to 1.7 and 1.1 too low. No slab in those tests had a U."}, "notes": ["The slab was started in the crystal's magnetic order, and no other was tried at the face.", "The band edges are the crystal's own, and leave out the face's states in the gap.", "The moments are sizes, for each element's outermost atoms, however deep those lie. Each is within a sphere whose radius is about 0.4 of its atom's shortest bond, so a change in that bond at the face changes the value by that alone.", "The cut leaves half of one plane on each side, and a face that ends in a whole plane can have very different values.", "The cut breaks 22.2 Sr–O (2.64 to 3.10 Å) and 11.1 Co–O (2.07 to 2.08 Å) bonds per nm², for the two new faces together.", "The slab is bare and stoichiometric. A learned potential (PET-OMat) chose its cut and starting positions, from which r²SCAN+U relaxed it, with its middle held. A reconstruction may have been missed.", "The remaining notes are on the crystal's structure and ground state.", "In our tests on oxides, the gap in r²SCAN with a U missed measured ones by 0.5 eV on average, and was about as often too wide as too narrow.", "r²SCAN+U can choose the wrong magnetic order, or give one to a crystal that really has none.", "With a U, an order of the d orbitals can distort a crystal far more than it really does."], "caution": "Some of these results are doubtful; see the notes after them.", "structure": {"cell": {"a": 5.573, "b": 5.582, "c": 5.591, "alpha": 119.51, "beta": 119.88, "gamma": 90.26}, "sites": [["Sr", "2i", 0.2522, 0.747, 0.4996], ["Co", "1a", 0, 0, 0], ["Mo", "1e", 0.5, 0.5, 0], ["O", "2i", 0.2219, 0.7017, 0.9925], ["O", "2i", 0.2752, 0.2067, 0.9616], ["O", "2i", 0.2832, 0.2809, 0.5206]], "relaxed_in": "r²SCAN+U (U = 2.3 eV on Co and 2.7 eV on Mo)", "starting_structure": "a calculated one from the Materials Project", "slab": {"atoms": 100, "thickness_A": 22.9, "surface_cell": {"a": 5.59, "b": 9.69, "gamma": 89.7}}}, "values": {"surface_energy_J_per_m2": 1.14, "ionisation_energy_eV": 4.59, "electron_affinity_eV": 2.71, "gap_at_face_eV": 1.77, "filled_surface_states_above_valence_top_eV": 0.11, "tensile_surface_stress_averaged_over_directions_N_per_m": -1.1, "outer_atoms_move_out_from_slab_middle_A": {"Co": -0.55}, "moment_within_spheres_of_topmost_atoms_μB": {"Co": 2.33}, "their_moment_within_spheres_in_the_crystal_μB": {"Co": 2.61}}, "ground_state": {"method": "r²SCAN+U", "program": "dft", "energy_above_hull_meV_per_atom": 0, "magnetic_order": "antiferromagnetic"}, "notes_on_the_results": {"notes": ["A calculation of the band edges in HSE06 failed.", "In the slab's middle, the orbitals that have a U started from the crystal's own filling. Near its faces they went on from a thinner slab's, which had started from that too. The free atoms were slightly shaken. Some or all of the outer Co ions ended in another filling than the crystal's. The outer ions' other fillings weren't searched, and one may lie lower.", "The remaining notes are on the crystal's structure and ground state.", "The crystal's relaxation began in space group I4/m with 10 atoms in the primitive cell, and didn't keep that symmetry."]}, "run_times": {"this_property": ["The learned potential PET-OMat, first guess at the structure, which DFT may not use (20 atoms): 15 s on 4 vCPUs (AMD EPYC).", "The learned potential PET-OMat, screening and relaxations of candidate slabs, 3 runs (at most 96 atoms): from 94 s (1 face) to 5.3 min (12 faces) on 16 vCPUs, summing to 8.9 min.", "r²SCAN+U relaxation in a fixed cell, 9 runs (spin-polarised): from 32 s (20 atoms, 72 k-points, 5 steps) to 42 min (120 atoms, 6 k-points, cell with vacuum, 15 steps) on 16 vCPUs, summing to 93 min.", "r²SCAN+U single point, 10 runs (spin-polarised): from 15 s (20 atoms, 72 k-points) to 15 min (100 atoms, 12 k-points, cell with vacuum) on 16 vCPUs, summing to 41 min.", "r²SCAN+U single point with band energies, 4 runs (spin-polarised): from 11 s (20 atoms, 32 k-points, bands at 1 k-point) to 23 min (100 atoms, 12 k-points, bands at 22 k-points, cell with vacuum) on 16 vCPUs (Intel Xeon), summing to 62 min.", "HSE06 single point (20 atoms, 32 k-points, spin-polarised): 67 s on 16 vCPUs (AMD EPYC).", "HSE06 single point, unfinished (60 atoms, 6 k-points, spin-polarised, cell with vacuum): 20 h on 16 vCPUs (Intel Xeon).", "Together these used 375 vCPU-hours.", "These runs were for 3 cuts of its faces together."]}}